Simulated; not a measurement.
{"formula": "CuOsF6", "space_group": "P-1", "property": "Bader charges", "method": {"name": "r²SCAN+U (U = 3 eV on Cu), with Bader's analysis of the density", "program": "our DFT code", "known_error": "In our tests on over 100 crystals, our DFT code's and VASP's mean charges of an element differed by 0.01 e in the median, and by about 0.3 e at most, in perchlorates, where our DFT code's match a calculation with all the electrons."}, "notes": ["A Bader charge is not an oxidation state: in a salt it's usually smaller, and in an alloy it also counts how the atoms share the space.", "Our own script averages the atoms' charges, and gives any maximum of the density on a bond between two like atoms of a non-metal or metalloid to those atoms.", "The values leave out spin–orbit coupling.", "The remaining notes are on the crystal's structure and ground state.", "The magnetic orders were compared without spin–orbit coupling, which is strong on Os, and can change which is lowest.", "r²SCAN+U can choose the wrong magnetic order, or give one to a crystal that really has none.", "With a U, an order of the d orbitals can distort a crystal far more than it really does."], "caution": "The crystal's structure or ground state is in some doubt; see the notes after the results.", "values": {"mean_charges_e": {"Cu": 1.37, "Os": 2.46, "F": -0.64}, "mean_basin_volumes_Å3": {"Cu": 9.4, "Os": 11.5, "F": 13.3}}, "structure": {"cell": {"a": 4.915, "b": 4.983, "c": 5.343, "alpha": 115.26, "beta": 90.26, "gamma": 118.19}, "sites": [["Cu", "1a", 0, 0, 0], ["Os", "1f", 0.5, 0, 0.5], ["F", "2i", 0.108, 0.8662, 0.2606], ["F", "2i", 0.2568, 0.8535, 0.7542], ["F", "2i", 0.4198, 0.5454, 0.2665]], "relaxed_in": "r²SCAN+U (U = 3 eV on Cu)", "starting_structure": "a calculated one, made by putting other elements into a structure from the Materials Project or the Crystallography Open Database and relaxing it with the learned potential PET-OMat"}, "ground_state": {"method": "r²SCAN+U", "program": "our DFT code", "energy_above_hull_meV_per_atom": 24, "magnetic_order": "antiferromagnetic", "kind_of_order_is_decided_in_this_method": false}, "notes_on_the_results": {"notes": ["The remaining notes are on the crystal's structure and ground state.", "The crystal's relaxation began in space group R-3 with 8 atoms in the primitive cell, and didn't keep that symmetry.", "The magnetic order is undecided, since the lowest states are too close to rank with confidence.", "The gap depends on the order: in r²SCAN+U and on the same k-points, another state, with a net moment of 3.0 μB per formula unit, has no gap.", "The crystal has moments on Os, which has no U, and in our tests on such compounds the gap in r²SCAN+U was typically a third of HSE06's."]}, "run_times": {"this_property": ["Our DFT code, r²SCAN+U single point with Bader charges (16 atoms, 576 k-points, spin-polarised): 2.6 min on 16 vCPUs (Intel Xeon)."]}}